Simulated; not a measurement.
{"formula": "RbKFe2Br8", "space_group": "P-1", "property": "relaxed structure and formation energy", "method": {"name": "r²SCAN+U+rVV10 (U = 2.5 eV on Fe)", "program": "dft", "known_error": "On oxides and halides with a U in our tests, it missed measured formation enthalpies by 0.03 eV per atom and volumes by 2% on average. Its competing phases and elements may have used any of our builds. Put on one zero, their energies agreed within 0.13 meV per atom in nine of ten, but about one magnetic run in fifty ended in another state."}, "notes": ["A learned potential took the relaxation's first steps, and DFT finished it. No distortion of lower symmetry was looked for, except any that an order of spins or orbitals brings, so the crystal may be unstable against one.", "The hull is built from a list of measured and predicted phases of these elements, in the same method. Most of those were relaxed by a learned potential and then loosely by DFT, which in a few left the potential's cell as it was.", "The energies of the metals with a U, and of O₂, F₂ and Cl₂, each have a shift that is fitted to measured formation enthalpies.", "A label such as Br1 counts that element's sites, in the structure's order.", "The formation energy is relative to bcc Rb, bcc K, Fe's fitted energy and solid Br₂.", "Our list of phases has no other structure of this formula, so none was compared.", "Its gap is called direct or indirect in the zone of the magnetic cell, which is twice as large as the crystal's primitive cell and folds its bands.", "In our tests on five chlorides and bromides, the gap in r²SCAN with a U was up to 1.5 eV too narrow.", "r²SCAN+U+rVV10 can choose the wrong magnetic order, or give one to a crystal that really has none."], "values": {"formation_energy_eV_per_atom": -1.106, "energy_above_hull_meV_per_atom": 31, "band_gap_eV": 2.26, "gap_is_direct": false, "least_direct_gap_eV": 2.29, "density_g_per_cm3": 3.37, "volume_Å3_per_atom": 35.98, "magnetic_order": "antiferromagnetic", "kind_of_order_is_decided_in_this_method": true, "net_moment_μB_per_formula_unit": 0.0, "dimensions_of_bonding": 3, "is_polar": false, "nearest_neighbours_Å": {"Fe–Br": 2.35, "K–Br": 3.24, "Rb–Br": 3.37}, "neighbours": {"Rb": "8 Br at 3.37 to 3.66 Å", "K": "8 Br at 3.24 to 3.64 Å", "Fe": "4 Br (3 at 2.35 and 1 at 2.36 Å) [FeBr₄ tetrahedron, angles 106 to 116°]", "Br1 and Br2": "1 Fe at 2.35 to 2.36 Å, 1 K at 3.24 to 3.59 Å and 1 Rb at 3.37 to 3.66 Å", "Br3": "1 Fe at 2.35 Å and 2 K at 3.54 and 3.64 Å", "Br4": "1 Fe at 2.35 Å and 2 Rb at 3.60 and 3.64 Å"}, "lowest_mixture_of_other_formulas": [{"formula": "KFeBr4", "space_group": "Pnna", "share_of_atoms": 0.5, "formation_energy_eV_per_atom": -1.126, "structure_is_by_analogy": true}, {"formula": "Rb3Fe2Br9", "space_group": "P6_3/mmc", "share_of_atoms": 0.389, "formation_energy_eV_per_atom": -1.287, "structure_is_by_analogy": true}, {"formula": "FeBr3", "space_group": "R-3", "share_of_atoms": 0.111, "formation_energy_eV_per_atom": -0.658, "structure_is_from": "the Materials Project"}], "energy_above_that_mixture_meV_per_atom": 31}, "structure": {"cell": {"a": 6.239, "b": 6.582, "c": 11.13, "alpha": 89.71, "beta": 88.99, "gamma": 70.86}, "sites": [["Rb", "1a", 0, 0, 0], ["K", "1b", 0, 0, 0.5], ["Fe", "2i", 0.4767, 0.4191, 0.2543], ["Br", "2i", 0.1334, 0.6256, 0.7456], ["Br", "2i", 0.2662, 0.7895, 0.2553], ["Br", "2i", 0.4026, 0.2606, 0.4329], ["Br", "2i", 0.4101, 0.2627, 0.075]], "relaxed_in": "r²SCAN+U+rVV10 (U = 2.5 eV on Fe)", "before_relaxation": {"source": "a calculated one from the Alexandria database", "space_group": "C2/m", "cell": {"a": 11.634, "b": 7.879, "c": 11.116, "beta": 92.06}, "sites": [["Rb", "2a", 0, 0, 0], ["K", "2c", 0, 0, 0.5], ["Fe", "4i", 0.4042, 0, 0.7425], ["Br", "4i", 0.2904, 0, 0.5643], ["Br", "4i", 0.3025, 0, 0.9211], ["Br", "8j", 0.0253, 0.2572, 0.7427]]}}, "notes_on_the_results": {"notes": ["The crystal's relaxation began in space group C2/m with 12 atoms in the primitive cell, and didn't keep that symmetry.", "Occupations of the d shells' natural orbitals, out of 1 for each spin, with U = 2.5 eV on Fe: Fe, majority 1.00 × 5 and minority 0.29, 0.26, 0.25, 0.12 × 2."]}, "run_times": {"relaxation_and_ground_state": ["The learned potential PET-OMat, first guess at the structure, which DFT may not use (12 atoms): 10 s on 4 vCPUs (AMD EPYC).", "r²SCAN+U+rVV10 single point, 8 runs (12 atoms): from 17 s to 40 s (both of those: 30 k-points, spin-polarised, light settings) on 4 vCPUs (Intel Xeon), summing to 3.5 min.", "r²SCAN+U+rVV10 single point, 31 runs (spin-polarised, light settings): from 8 s (12 atoms, 36 k-points) to 39 s (24 atoms, 54 k-points) on 16 vCPUs (Intel Xeon), summing to 9.8 min.", "r²SCAN+U+rVV10 relaxation, 6 runs (spin-polarised): from 18 s (12 atoms, 18 k-points, 8 steps) to 2.7 min (24 atoms, 64 k-points, 8 steps) on 16 vCPUs (Intel Xeon), summing to 6.0 min.", "r²SCAN+U+rVV10 single point with band energies, 2 runs (24 atoms, 64 k-points, spin-polarised): 2.2 min (bands at 50 k-points) and 2.2 min (bands at 91 k-points) on 16 vCPUs (Intel Xeon).", "Together these used 5.6 vCPU-hours."]}}